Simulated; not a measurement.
{"formula": "EuRuGe", "space_group": "P4/nmm", "property": "orbital make-up of the electronic states", "method": {"name": "r²SCAN, with Löwdin's projections of the states", "program": "our DFT code", "known_error": "In our tests on 61 crystals, our DFT code and VASP agreed within 0.05 eV on a centre and 1 point on a share nine times in ten, but another choice of orbitals often changes a share by 10 to 60% of itself, and typically moves a centre by 0.1 eV, or by 0.3 for an early metal's d and 0.7 for a metal's p."}, "notes": ["Our DFT code projects the states on free atoms' orbitals, made orthogonal by Löwdin's method, and our own script averages over energy, so counts and shares are approximate.", "A shell's centre is the mean energy of the middle 80% of its filled states, over all its element's atoms, and its marks are the means around their 10% and 90% points. Its count includes its share of the bonds, so a formally empty shell has one too.", "Energies are from the Fermi level, and states are counted down to −12 eV, or −17 for Eu 5d, Ge 4s and Ge 4p. A shell may have gaps between its marks, so its centre is a mean and needn't be a level. Weight in a distant band can pull a mark far out, and the centre too.", "Densities of states are of both spins, and are converged to about 5%, except beside narrow peaks and in dips. Those at the Fermi level are averaged over about 0.1 eV, so beside a steep edge they take in its tail.", "The rest of the states lies in shells that aren't named, such as most elements' outer s, or in no orbital, as between the atoms. Most metals' empty p shells aren't projected on, so their neighbours' counts and shares take in part of that weight.", "The d shell of Eu is wide enough to take in part of the neighbours' states, so its weight in the filled states and at the Fermi level can be too high.", "These states are calculated without spin–orbit coupling, which would split Eu 4f.", "The remaining notes are on the crystal's structure and ground state.", "r²SCAN puts Eu's filled 4f levels too high, which narrows the gap of a compound of divalent Eu or closes it, and its volume can be 5% too small.", "r²SCAN can choose the wrong magnetic order in a metal."], "values": {"filled_shells": {"Eu 5d": {"electrons_per_atom": 1.6, "centre_eV": -2.69, "lower_mark_eV": -8.1, "upper_mark_eV": -0.4}, "Eu 4f": {"electrons_per_atom": 6.8, "centre_eV": -0.42, "lower_mark_eV": -0.6, "upper_mark_eV": -0.3}, "Ru 4d": {"electrons_per_atom": 7.4, "centre_eV": -2.22, "lower_mark_eV": -4.4, "upper_mark_eV": -0.8}, "Ge 4s": {"electrons_per_atom": 1.3, "centre_eV": -9.04, "lower_mark_eV": -9.7, "upper_mark_eV": -6.0}, "Ge 4p": {"electrons_per_atom": 2.7, "centre_eV": -3.06, "lower_mark_eV": -4.5, "upper_mark_eV": -1.0}}, "states_at_the_fermi_level_per_eV_per_atom": 0.62, "mean_states_per_eV_per_atom_in_ranges_from_the_fermi_level": {"−1.5 to 0 eV": 2.37, "−0.3 to 0 eV": 1.53, "0 to 0.3 eV": 0.54, "0 to 1.5 eV": 0.6}, "shares_at_the_fermi_level_percent": {"Eu 4f": 37, "Ru 4d": 25, "Eu 5d": 19, "Ge 4p": 12, "Ge 4s": 1, "the rest": 6}, "states_at_the_fermi_level_per_eV_per_atom_of_its_element": {"Eu 5d": 0.36, "Eu 4f": 0.68, "Ru 4d": 0.47, "Ge 4s": 0.014, "Ge 4p": 0.22}}, "structure": {"origin_choice": 2, "cell": {"a": 4.34, "c": 6.837}, "sites": [["Eu", "2c", 0.25, 0.25, 0.3183], ["Ru", "2a", 0.75, 0.25, 0], ["Ge", "2c", 0.25, 0.25, 0.8213]], "relaxed_in": "r²SCAN", "starting_structure": "a calculated one from the Open Quantum Materials Database"}, "ground_state": {"method": "r²SCAN", "program": "our DFT code", "energy_above_hull_meV_per_atom": 0, "magnetic_order": "ferromagnetic"}, "notes_on_the_results": {"notes": ["Within 1.5 eV of the Fermi level the density of states, per eV and atom and averaged over about 0.1 eV, is highest (7.46) at −0.40 eV. It stays above half of that from −0.58 to −0.28 eV. Within 1.5 eV of the Fermi level it is lowest (0.48) at +1.00 eV."]}, "run_times": {"this_property": ["Our DFT code, r²SCAN single point with density of states (6 atoms, 320 k-points, 2,250-point k-mesh for the density of states, spin-polarised): 33 s on 16 vCPUs (Intel Xeon)."]}}